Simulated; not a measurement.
{"formula": "Mg4ZnO5", "space_group": "C2/m", "property": "point defect", "of": {"defect": "Mg on Zn's site"}, "method": {"name": "r²SCAN supercell at one k-point, searched from several starting structures in PBEsol, corrected for its size, and set against HSE06's band edges", "program": "VASP 6.6.1, with our DFT code for the band edges and the permittivity, and pydefect 0.10.1 for the correction", "known_error": "This sort of defect wasn't checked systematically, but donors' levels deeper than 0.1 eV were 0.4 eV from measured ones on average, and anion vacancies' 0.6 eV; formation energies were 0.5 eV off for Schottky and Frenkel pairs, nearly all in halides, and a like calculation of neutral oxygen vacancies was 0.8 eV off."}, "notes": ["Charges from +2 to −2 were calculated, in a supercell of 100 atoms whose images lie 9.9 Å apart. There, at one mean-value k-point, away from Γ, VASP relaxed 16 defect structures with PBEsol, and then, with r²SCAN, the best at each charge that the defect held. A relaxation stops, often at its first step in the second functional, once it is predicted to gain under 4 meV more in the first or 8 meV in the second, and that gain is counted. One that runs out of steps may have up to 50 meV left. The size correction (after Kumagai and Oba) uses a static permittivity of 11.5 to 12.3 by axis.", "O₂ is taken as no richer than at 1000 K and 1 bar, and all else is at 0 K.", "An electron that might trap itself beside it wasn't sought. Only the nearest neighbours are listed, so longer bonds may be left out. HSE06 often makes so wide a gap too narrow, by a few tenths of an eV or, in the widest, by over 2 eV, so levels may lie further from one edge or both than is given, and one just inside the true gap may be missed. The edges' error also passes into the formation energies of charged states, and of those with a shallow or localised carrier.", "The remaining notes are on the crystal's structure and ground state.", "The gap in r²SCAN is typically 20 to 30% too narrow, by our tests."], "caution": "Some of these results are doubtful; see the notes after them.", "structure": {"cell": {"a": 9.89, "b": 2.984, "c": 7.304, "beta": 119.53}, "sites": [["Mg", "4i", 0.2017, 0, 0.7996], ["Mg", "4i", 0.4016, 0, 0.602], ["Zn", "2a", 0, 0, 0], ["O", "2c", 0, 0, 0.5], ["O", "4i", 0.2013, 0, 0.303], ["O", "4i", 0.3974, 0, 0.1022]], "relaxed_in": "r²SCAN", "starting_structure": "a calculated one from the Alexandria database"}, "values": {"host_band_gap_eV": 5.4, "stable_charges": [0], "transition_levels": [], "formation_energy_with_fermi_level_at_valence_band_top_eV": {"0": -0.28}, "formation_energy_with_fermi_level_in_mid_gap_eV": -0.28, "growth_for_these_energies": {"favours_the_defect": "most", "chemical_potentials_from_elements_at_0_K_eV": {"Mg": -2.67, "Zn": 0.0}, "in_equilibrium_with": ["the phases into which the crystal would decompose, in its place", "solid MgO from the Materials Project", "solid ZnO from the Materials Project"]}}, "ground_state": {"method": "r²SCAN", "program": "our DFT code", "energy_above_hull_meV_per_atom": 18, "magnetic_order": "none"}, "notes_on_the_results": {"notes": ["Its formation energy is below zero at every Fermi level, so either the crystal takes up this defect in bulk, or a competing phase that would limit it isn't listed.", "Aligned by the mean electrostatic potential, HSE06's valence-band top lies 0.93 eV below r²SCAN's, and its conduction-band bottom 0.14 eV above r²SCAN's, whose gap is 4.33 eV with the supercell's settings. Unless it is said below, a deep level stays put while those edges move, so its depth changes by that edge's shift.", "At a charge of 0, it has 6 O at 2.11 Å, where Zn had 6 O at 2.13 Å. At a charge of +1 the defect has the localised hole. 44% of its orbital is on one O, with 20% in all on three more O nearby. The first O's 6 bonds to Mg, of 2.11 Å, lengthen by between 0.06 and 0.09 Å.", "These energies put the crystal 18 meV per atom above its competing phases of other formulas, which is within the functional's error, so it is taken as level with them, which narrows the chemical potentials' range or fixes them.", "These further numbers aren't settled. The distortion that traps the hole costs 0.86 eV, so that its light would peak at 4.50 eV.", "A hole traps itself beside it by 0.04 eV, and in the perfect crystal by 0.56 eV, so the defect hardly binds it, and the energy and levels at a charge of +1 aren't counted.", "These numbers aren't settled, and are only for information. With the Fermi level at the valence-band top, the formation energy came out at 1.49 eV at a charge of +2 and −0.33 eV at +1. A localised carrier's energy is from an orbital of the distorted cell without it, and moves with its band edge from r²SCAN to HSE06. Counted from the valence-band top, the runs put the level (+1/0) at 0.04 eV."]}, "run_times": {"this_property": ["Our DFT code, r²SCAN single point (10 atoms, 108 k-points): 5 s on 4 vCPUs (Intel Xeon 6975P-C).", "Our DFT code, HSE06 single point with band energies (10 atoms, 81 k-points, bands at 4 k-points): 25 s on 16 vCPUs (AMD EPYC).", "Our DFT code, r²SCAN single point with band energies (10 atoms, 225 k-points, bands at 4 k-points): 6 s on 4 vCPUs (AMD EPYC 9R45).", "Our DFT code, r²SCAN DFPT Γ-point phonons, permittivity and Born charges with their ground state (10 atoms, 108 k-points, further k-points of its own for the field's response): 68 s on 4 vCPUs (Intel Xeon Platinum 8488C).", "pydefect, finite-size charge corrections, 18 runs: 2 to 5 s each on 4 vCPUs (AMD EPYC), summing to 46 s.", "Its runs, timed or not, include those on the perfect crystal, and any on an element, but not those behind its hull of competing phases."]}}